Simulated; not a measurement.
{"step": "Ru(EtCp)* → Ru(cyclo[C(CHCH3)CHCHCHCH])* + H*", "abbreviations": {"EtCp": "ethylcyclopentadienyl, C7H9"}, "face": "Ru(0001)", "about": "Part of a network of reactions for the thermal atomic layer deposition of Ru on itself. The slab was cut from the crystal at rev-vdW-DF2's lattice (a = 2.711, c = 4.276 Å), and is 6.4 Å thick, with its lowest 50% of atoms held. In rev-vdW-DF2's tests of this slab with Cl, CO and an adatom, a finer k-mesh than the energies' moved an energy of adsorption by up to 0.01 eV (0.5%), a wider cell (where the site was the same) by 0.01 eV (0.6%), and more held layers by 0.07 eV (3.3%), where the percentages are of those energies' mean size.", "method": "Plane-wave PAW DFT in our DFT code. rev-vdW-DF2 made the structures and vibrations, from starts that learned potentials proposed, and r²SCAN+rVV10, optB88-vdW and RPBE are single points on those structures. optB88-vdW is close kin to rev-vdW-DF2, so their agreement shows little, and RPBE has no dispersion, so it binds large fragments too weakly. A star marks what is adsorbed. Each fragment is alone in its cell on a clean face, where a film that grows is crowded and rough. Energies are electronic, with no zero-point energy unless they say so. The slab is Ru64, with its lowest 32 atoms held, in a cell of 1.02 nm² by 25 Å, with a dipole correction. Its k-mesh is 2×2 shifted for structures and 3×3 shifted for energies, which are extrapolated from a Gaussian smearing of 0.2 eV. Each energy had a search for lower electronic states. rev-vdW-DF2's also tested for a magnet, and the other methods have spin only where it found one. Wavenumbers are with the slab held still, so by the reduced mass the stretch of a bond to one of its atoms is too low, by up to about half where that atom is much the lighter. Reactants and products are each at their lowest found, and apart, from runs that aren't among those timed here. Atoms count as bonded within 1.22 times the sum of their covalent radii plus 0.1 Å, and hollows of different stacking aren't told apart.", "search": "The learned potential PET-MAD began 18 scans and 40 guesses with the bonds half made, and refined the lowest, which it also tried at 24 other places. Another learned potential climbed from 32 copies of the lowest tops. DFT tried 2 of the lowest paths, and a lower one may exist. Moves between sites and conformers are taken to be faster than the step. One calculator jumped between all these structures, which is the likely cause of any warning on its trajectory's energy.", "known_errors": ["Against 15 barriers of small molecules on Ru, Rh, Ir and NiAl, derived from measurements (three are those of functionals that match molecular beams, one of them RPBE), the mean absolute error was 0.41 eV (46% of the mean size) in rev-vdW-DF2, 0.50 (55%) in r²SCAN+rVV10, 0.35 (39%) in optB88-vdW and 0.16 (18%) in RPBE. On average rev-vdW-DF2 put the 7 from the gas 0.56 eV (77%) too low, the 5 splittings on the surface 0.29 eV (31%) too low and the 3 recombinations 0.28 eV (22%) too high. In rev-vdW-DF2, 29 differences between them of over 0.2 eV (0.87 on average) were 58% off, and 86% had the right sign. So rev-vdW-DF2 missed our pass mark (0.2 eV and 25%, with differences under 50% off and 85% right in sign). RPBE met it. Trends between faces are barely tested. No measured case had a halogen, a precursor or a large ligand, or was on Mo or a silicide.", "In all 26 whole reactions that were checked against tabulated enthalpies (of metal halides, carbonyls and RuO₄), all four methods put the way from the gaseous precursor to the film too far uphill, by a mean 1.6 to 1.9 eV a molecule (47% to 57% of the mean size). Their spread doesn't show this error, and how it's shared among the steps is unknown.", "A random 162 steps were searched again on PET-MAD alone, about three times as hard and from another seed. In rev-vdW-DF2 its top was over 0.1 eV lower (about 14% of a typical barrier) in 24, and that much higher in 11. Only 10 of the lower ones were converged saddles that lead to the products, and those were at most 0.5 eV lower.", "As a test of the program alone, VASP made r²SCAN+rVV10 single points on the same structures for 1099 steps of smaller fragments without spin. Its barriers differed from our DFT code's by a mean 0.004 eV (0.6% of their mean size), and by at most 0.03."], "outcome": "The top is a saddle that was converged on DFT's forces, with a negative curvature along its mode. DFT relaxations from its two sides gave the structures before and after it. Those could stop at 0.05 eV/Å, so either may be a shelf and no true minimum.", "top_above_the_reactants_eV": {"rev-vdW-DF2": 0.72, "r²SCAN+rVV10": 0.71, "optB88-vdW": 0.83, "RPBE": 1.09, "range": "0.38 eV, 45% of their mean size (0.12 eV without RPBE)"}, "reaction_energy_eV": {"rev-vdW-DF2": -0.16, "r²SCAN+rVV10": -0.23, "optB88-vdW": 0.09, "RPBE": 0.87, "range": "1.10 eV, 326% of their mean size (0.32 eV without RPBE)", "signs": "differ"}, "rates": {"about": "By transition-state theory, at kT/h over the highest in free energy of the top and the two sides, with no tunnelling, diffusion or count of equivalent paths. Where two fragments meet, a constant is per site, and is to be multiplied by both coverages. The adsorbate's atoms vibrate harmonically on a rigid slab, with imaginary modes and those under 50 cm⁻¹ raised to that, which understates the entropy of what is loosely bound.", "°C": [200, 300, 400], "forward": {"rev-vdW-DF2_zero_point_change_to_the_top_eV": -0.19, "rev-vdW-DF2_prefactor_over_the_top_at_300_°C_per_s": "1.0e+12", "log10_rate_constant_per_s": {"rev-vdW-DF2": [6.3, 7.3, 8.1], "r²SCAN+rVV10": [6.4, 7.4, 8.2], "optB88-vdW": [5.0, 6.3, 7.2], "RPBE": [2.3, 4.0, 5.3], "range": [4.1, 3.4, 2.9], "range_without_RPBE": [1.4, 1.1, 1.0]}}, "backward": {"rev-vdW-DF2_zero_point_change_to_the_top_eV": 0.07, "rev-vdW-DF2_prefactor_over_the_top_at_300_°C_per_s": "9.0e+13", "log10_rate_constant_per_s": {"rev-vdW-DF2": [3.8, 5.7, 7.0], "r²SCAN+rVV10": [3.2, 5.1, 6.5], "optB88-vdW": [5.2, 6.8, 7.9], "RPBE": [10.8, 11.4, 11.8], "range": [7.6, 6.3, 5.3], "range_without_RPBE": [2.0, 1.7, 1.4]}}}, "in_rev-vdW-DF2": {"apart": {"Ru(EtCp)*": "Ru to 3 Ru", "Ru(cyclo[C(CHCH3)CHCHCHCH])*": "Ru to 3 Ru; C to 1 Ru (×5)", "H*": "H to 3 Ru"}, "along_the_path": {"before": {"eV_against_the_top_on_the_structures_mesh": -0.7, "parting_C6–H8_Å": 1.1, "bonded": "Ru to 3 Ru"}, "top": {"eV_against_the_top_on_the_structures_mesh": 0.0, "parting_C6–H8_Å": 1.62, "bonded": "Ru to 3 Ru; C to 1 Ru; H to 1 Ru"}, "after": {"eV_against_the_top_on_the_structures_mesh": -0.37, "parting_C6–H8_Å": 2.43, "bonded": "Ru to 3 Ru; C to 1 Ru; H to 3 Ru"}}, "at_the_top": {"bonds_to_the_slab_Å": {"Ru1–Ru(s)": [2.37, 2.5, 2.54], "C6–Ru(s)": [2.42], "H8–Ru(s)": [1.71]}, "own_bonds_Å": {"C2–C6": 1.52, "Ru1–C9": 2.31, "C6–C9": 1.47, "Ru1–C10": 2.26, "C9–C10": 1.44, "Ru1–C12": 2.25, "C10–C12": 1.43, "Ru1–C14": 2.25, "C12–C14": 1.43, "Ru1–C16": 2.26, "C9–C16": 1.44, "C14–C16": 1.43}, "bader_charge_e": -0.06, "bader_charges_e": {"Ru1": 0.24, "C2": 0.03, "C6": -0.1, "C9": -0.06, "C10": -0.11, "C12": -0.1, "C14": -0.1, "C16": -0.11}, "work_function_eV": {"clean": 5.3, "with_it": 4.21}, "d_band_centre_of_the_bonded_atoms_when_clean_eV": -1.46, "largest_move_of_a_slab_atom_Å": 0.14, "wavenumbers_cm-1": "844i 58 68 76 87 131 164 174 203 233 245 318 324 405 458 492 547 621 639 777 795 807 841 864 865 881 965 1007 1014 1032 1044 1067 1184 1222 1277 1328 1348 1361 1380 1414 1421 1439 1625 2889 2946 2951 2986 3136 3139 3147 3156", "structure_Å": "Ru1 0.00 0.00 1.83; C2 -4.23 1.23 3.21; H3 -4.20 1.61 4.25; H4 -5.07 1.73 2.69; H5 -4.45 0.16 3.23; C6 -2.91 1.54 2.50; H7 -2.76 2.63 2.42; H8 -3.28 0.49 1.32; C9 -1.72 0.90 3.08; C10 -0.47 1.55 3.40; H11 -0.27 2.61 3.26; C12 0.42 0.59 3.96; H13 1.44 0.78 4.30; C14 -0.24 -0.68 3.96; H15 0.18 -1.62 4.30; C16 -1.55 -0.49 3.40; H17 -2.29 -1.27 3.27; Ru(s) 1.34 -0.83 0.06; Ru(s) -0.12 1.73 0.03; Ru(s) -1.57 -0.85 0.03; Ru(s) -2.87 1.61 0.09"}}, "doubts": ["Some of these results are doubtful; see the notes after them."], "notes_on_the_results": {"doubts": ["Ru(cyclo[C(CHCH3)CHCHCHCH])* has a ring that lies on the slab, and holds its Ru by only one carbon, so it's well on the way to splitting."]}, "run_times": ["a search for a fragment's poses with the learned potential PET-MAD (81 atoms): 197 s on 16 vCPUs (AMD EPYC).", "a search for a step's saddles with the learned potential PET-MAD (81 atoms): 803 s on 16 vCPUs (AMD EPYC).", "rev-vdW-DF2 search for a saddle and its ends in our DFT code, with the learned potential PET-MAD choosing the steps (81 atoms): 712 s on 16 vCPUs (AMD EPYC).", "rev-vdW-DF2 relaxation of a slab in our DFT code (64 atoms): 29 s on 16 vCPUs (AMD EPYC).", "rev-vdW-DF2 single point on a slab in our DFT code, with a search for lower electronic states, 3 runs (64 to 81 atoms): 18 to 319 s each on 16 vCPUs (AMD EPYC).", "r²SCAN+rVV10 single point on a slab in our DFT code, with a search for lower electronic states, 2 runs (64 to 81 atoms): 115 to 158 s each on 16 vCPUs (AMD EPYC).", "optB88-vdW single point on a slab in our DFT code, with a search for lower electronic states, 2 runs (64 to 81 atoms): 35 to 56 s each on 16 vCPUs (AMD EPYC).", "RPBE single point on a slab in our DFT code, with a search for lower electronic states, 2 runs (64 to 81 atoms): 31 to 39 s each on 16 vCPUs (AMD EPYC).", "searches for saddles and their ends with a learned potential, and not DFT (81 atoms): 27 s on one shared H100.", "rev-vdW-DF2 force constants of an adsorbate by finite differences in our DFT code, 3 runs (81 atoms): 414 to 453 s each on 16 vCPUs (AMD EPYC)."]}